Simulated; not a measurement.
{"formula": "Rb2S", "space_group": "Fm-3m", "property": "relaxed structure and ground state", "method": {"name": "revPBE+D3", "program": "dft", "in_general": "The crystal is relaxed with density functional theory in a plane-wave PAW code, using revPBE+D3, with spin. That is revPBE, a GGA functional, with the D3(BJ) correction for dispersion forces. DFT starts from a learned potential's guess (PET-MAD or PET-OMat) where that lies near the starting structure, and from the starting structure too where the guess goes far. A few collinear magnetic orders are tried wherever a moment survives, and the relaxation keeps the starting symmetry unless such an order lowers it. All this is at 0 K, for perfectly ordered crystals, without zero-point energy, spin–orbit coupling or a Hubbard U."}, "structure": {"cell": {"a": 7.759}, "sites": [["Rb", "8c", 0.25, 0.25, 0.25], ["S", "4a", 0, 0, 0]], "relaxed_in": "revPBE+D3", "starting_structure": "a measured one from the Crystallography Open Database", "before_relaxation": {"space_group": "Fm-3m", "cell": {"a": 7.65}, "sites": [["Rb", "8c", 0.25, 0.25, 0.25], ["S", "4a", 0, 0, 0]]}}, "values": {"volume_Å3_per_atom": 38.93, "density_g_per_cm3": 2.89, "formation_energy_eV_per_atom": -1.087, "band_gap_eV": 2.27, "least_direct_gap_eV": 2.63, "magnetic_order": "none"}, "measured": ["Measured at an unlisted temperature: a = 7.650 Å (Wyckoff, Crystal Structures, volume 1, 1963; COD 9009068). The relaxed volume is 4.3% larger."], "notes_on_the_results": {"notes": ["Relaxed Rb₂S: space group Fm-3m, 3 atoms in the primitive cell, 38.93 Å³ per atom, 2.89 g/cm³", "Neighbours: Rb has 4 S at 3.36 Å [RbS₄ tetrahedron]. S has 8 Rb at 3.36 Å [SRb₈ cube]. The shortest Rb–Rb distance is 3.88 Å.", "Formation energy: −1.087 eV per atom, from bcc Rb (space group Im-3m) and orthorhombic S₈ (space group Fddd).", "Magnetism: no moments survive from a start with parallel spins.", "Band gap (revPBE+D3): 2.27 eV, indirect, from X to Γ. The least direct gap is 2.63 eV, at Γ."]}, "run_times": {"this_calculation": ["revPBE+D3 single point (3 atoms, 5×5×5 k-mesh, spin-polarised): 3 s on 4 vCPUs (AMD EPYC).", "revPBE+D3 relaxation, 2 runs (3 atoms): 3 s (5×5×5 k-mesh, 4 steps) and 3 s (7×7×7 k-mesh, 2 steps) on 4 vCPUs (AMD EPYC).", "revPBE+D3 single point with band energies, 2 runs (3 atoms, 5×5×5 k-mesh): 3 s (bands at 33 k-points) and 3 s (bands at 6 k-points) on 4 vCPUs (AMD EPYC).", "s-dftd3, D3 dispersion energies at several volumes (3 atoms): 1 s on 4 vCPUs (Intel Xeon).", "Together these used 64 vCPU-seconds."]}}